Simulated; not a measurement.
{"material": "amorphous Zn₅₃Sn₃₈Ga₉ oxide", "nominal_atomic_percent": {"Ga": 3.71, "O": 58.76, "Sn": 15.67, "Zn": 21.86}, "how_its_cells_were_made": "The learned potential PET-MAD-S 1.6 cooled 6 melts of about 101 atoms (starting temperature 3300 to 4100 K) at 72 to 220 K/ps, with its pressure corrected to DFT's, to 45% of their starting temperature, and then to 300 K in a few ps. VASP, in r²SCAN+rVV10 without spin, then relaxed each glass's atoms and volume at 0 K. Springs kept the hot anions from pairing. So fast a quench leaves more disorder than a real glass has, and the composition may really crystallise or unmix.", "cell": "Number 2 of 6. One cell's values scatter about the glass's.", "atoms_in_the_cell": {"Ga": 4, "O": 60, "Sn": 16, "Zn": 22}, "structure": {"method": "A learned potential's quench, last relaxed in r²SCAN+rVV10 by our DFT code.", "cubic_cell_side_angstrom": 10.745, "positions_angstrom": {"Ga": [[4.81, 2.59, 0.09], [5.5, 1.74, 4.62], [7.73, 4.5, 4.13], [7.41, 2.65, 9.19]], "O": [[2.2, 0.54, 3.84], [0.17, 5.38, 4.75], [2.36, 9.48, 0.04], [7.84, 8.18, 5.38], [5.02, 1.22, 2.9], [10.42, 8.76, 1.4], [5.49, 8.79, 3.57], [8.57, 3.99, 8.62], [7.98, 9.11, 2.5], [3.14, 5.94, 8.64], [0.11, 8.31, 5.77], [2.08, 8.37, 7.83], [9.94, 10.62, 4.27], [2.78, 5.54, 5.67], [3.57, 0.3, 8.43], [1.06, 2.25, 9.29], [10.0, 3.69, 1.14], [4.47, 8.61, 9.44], [3.34, 1.47, 0.56], [5.28, 5.08, 6.72], [1.49, 0.15, 6.36], [4.39, 8.06, 6.01], [7.66, 8.99, 10.34], [5.48, 6.11, 10.34], [7.78, 0.84, 1.71], [4.43, 0.94, 5.98], [6.66, 3.32, 0.01], [8.62, 1.38, 9.7], [8.96, 1.09, 6.57], [3.74, 2.97, 4.42], [6.28, 3.41, 4.84], [9.8, 6.67, 7.45], [8.93, 6.21, 10.63], [0.24, 10.15, 8.99], [0.67, 4.6, 7.95], [1.8, 3.41, 2.45], [6.2, 6.02, 4.46], [8.96, 9.3, 7.64], [3.83, 5.89, 3.26], [0.76, 5.89, 2.04], [6.86, 6.97, 1.59], [6.94, 0.4, 4.51], [0.6, 7.32, 9.76], [8.81, 6.44, 3.53], [4.26, 3.37, 9.21], [9.19, 3.17, 3.75], [2.89, 6.98, 0.9], [1.72, 4.46, 10.71], [6.85, 6.79, 8.08], [4.48, 4.04, 1.31], [0.15, 0.84, 1.34], [6.49, 2.47, 7.66], [2.02, 8.47, 3.63], [7.32, 4.22, 2.38], [0.8, 2.72, 5.1], [8.36, 5.03, 5.8], [2.64, 3.04, 7.02], [5.66, 1.03, 10.02], [5.35, 9.72, 1.0], [6.41, 9.93, 7.28]], "Sn": [[7.08, 7.57, 3.54], [4.06, 10.48, 10.36], [2.63, 7.68, 9.75], [6.26, 5.05, 1.01], [0.06, 8.33, 7.97], [9.49, 6.73, 5.46], [0.99, 9.81, 4.68], [2.57, 1.65, 5.48], [2.38, 3.95, 8.9], [7.94, 10.18, 5.99], [4.53, 4.77, 4.84], [1.26, 4.38, 6.08], [10.74, 4.25, 2.98], [2.76, 5.11, 1.69], [8.69, 7.89, 0.92], [6.28, 10.45, 2.65]], "Zn": [[1.67, 0.54, 8.32], [7.02, 4.02, 6.74], [0.57, 10.17, 0.19], [10.22, 3.18, 8.78], [9.43, 0.37, 8.33], [4.49, 9.8, 6.97], [5.12, 5.53, 8.59], [1.35, 7.84, 1.94], [8.37, 2.7, 1.63], [3.01, 7.0, 6.87], [5.67, 7.97, 0.14], [3.82, 7.87, 4.01], [0.81, 2.47, 0.61], [7.22, 8.63, 8.46], [7.35, 0.17, 10.62], [3.05, 1.64, 2.49], [4.74, 1.81, 7.9], [0.06, 5.65, 0.09], [9.8, 1.78, 5.0], [9.52, 10.68, 2.35], [6.07, 7.02, 6.33], [8.48, 5.93, 8.69]]}}, "density": {"method": "The volume that VASP's r²SCAN+rVV10 gave after the learned potential's quench.", "known_error": "It was 4% from the measured density (root mean square) in 45 oxide glasses and dense films.", "g_per_cm3": 6.13}, "thermal_conductivity": {"method": "Calculated by the harmonic theory of Allen and Feldman, in r²SCAN+rVV10 without spin, by our plane-wave PAW DFT code. That relaxed the cell's atoms again at its volume, to 0.003 eV/Å, and found its force constants by perturbation theory, at 500 eV and Γ. They were interpolated to 4×4×4 wavevectors, with the long-ranged forces of the Born charges. A mode's diffusivity sums its couplings to the others by the heat flux, and we gave that sum's delta function a Gaussian's standard deviation of 1 meV, which is four spacings of the lower half of the modes. The modes have Bose–Einstein statistics, and the structure is frozen at every temperature. Anharmonicity, the long free paths of sound waves, any electrons' heat and a film's interfaces are left out.", "known_error": "It usually reads low, and it failed its check on films. For about 55 bulk oxide glasses at room temperature, it gave a median 0.8 of the measured value, and 0.65 to 1.1 for eight in ten. About a quarter of those were measured as diffusivities, which we multiplied by our own heat capacities. For 19 oxide and nitride films the median was 0.8 too, but that range was 0.5 to 1.6, and it predicted the changes between one laboratory's films no better than assuming none. In–Zn and In–Ga–Zn oxides read 0.45 to 0.75, and no oxide of Hf or Zr could be checked. Other temperatures are nearly unchecked, and the cold values can be much lower still, as Si₃N₄'s was at 100 K.", "cautions": ["Some of these results are doubtful; see the notes after them."], "at_300_k_w_per_m_k": 0.817, "along_x_y_and_z_at_300_k_w_per_m_k": [0.79, 0.831, 0.83], "by_temperature_w_per_m_k": {"100 K": 0.463, "150 K": 0.605, "200 K": 0.703, "250 K": 0.77, "300 K": 0.817, "400 K": 0.874, "500 K": 0.905, "600 K": 0.923}, "notes_on_the_results": {"cautions": ["In this cell, the Bragg reflections are near or over our limit for a glass, so there may be some crystalline order."]}}, "dielectric_response": {"method": "Perturbation theory in r²SCAN+rVV10 by our DFT code, on a shifted 2×2×2 mesh, with the ions' part from the harmonic modes at Γ. One soft mode can dominate that part in a cell.", "known_error": "These weren't themselves checked against measurements. In 356 oxide cells both constants were a median 2% above those of a method in VASP, whose static constant erred by about 25% against measured oxides. That one was 1.6 to 1.8 times too high for five of nine films with much La or Zr, and only 0.4 to 0.6 of the four highest measured constants, those of Nb₂O₅, SrTa₂O₆, LaLuO₃ and a bismuth borate.", "electronic_dielectric_constant": 4.23, "static_dielectric_constant": 15.4, "mean_born_charges_e": {"Ga": 3.05, "O": -2.06, "Sn": 3.95, "Zn": 2.19}}, "notes_on_the_results": {"remarks": ["1 of the 6 melts showed Bragg peaks at first, and ended amorphous only when cooled again, faster."]}, "run_times": ["r²SCAN+rVV10 relaxation, perturbation theory with a field and Allen–Feldman sums in our DFT code (102 atoms): 734 s on 16 vCPUs (AMD EPYC)."]}